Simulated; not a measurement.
{"formula": "SmVO3", "space_group": "P2_1/c", "property": "altermagnetism and spin splitting", "method": {"name": "r²SCAN+U (U = 1 eV on V)", "program": "our DFT code", "known_error": "Its classing of a given order agreed with a second analysis for all 137 antiferromagnets in our tests, and r²SCAN overstated the largest splitting by 40% in the one metal that we set against photoemission (Yang et al., arXiv:2405.12575)."}, "notes": ["The class leaves out the moments of the 4f electrons that are held in the core, and so holds only while those have no order of their own.", "The remaining notes are on the crystal's structure and ground state.", "Sm is calculated as trivalent, with its 4f electrons held in the core, so their moment and levels are left out. Its PAW file is pslibrary's, regenerated with an added f projector that was set by agreement with VASP.", "Sm's empty 4f level may really lie below the conduction band, and narrow the gap.", "In our tests on oxides, the gap in r²SCAN with a U missed measured ones by 0.5 eV on average, and was about as often too wide as too narrow.", "r²SCAN+U can choose the wrong magnetic order, or give one to a crystal that really has none.", "With a U, an order of the d orbitals can distort a crystal far more than it really does."], "values": {"is_altermagnet_without_4f_moments": true, "largest_spin_moment_within_a_sphere_without_4f_moments_μB": 1.48, "wave_type": "d", "mean_splitting_in_the_top_1_eV_of_filled_states_eV": 0.013, "mean_splitting_in_the_bottom_1_eV_of_empty_states_eV": 0.016, "largest_splitting_in_those_filled_states_eV": 0.066, "is_clearly_below_other_sorts_of_order": true, "best_other_order_less_best_altermagnet_meV_per_magnetic_atom": 5.2}, "structure": {"cell": {"a": 7.611, "b": 5.384, "c": 5.682, "beta": 90.17}, "sites": [["Sm", "4e", 0.2499, 0.018, 0.4362], ["V", "2a", 0, 0, 0], ["V", "2b", 0.5, 0, 0], ["O", "4e", 0.0497, 0.2022, 0.6953], ["O", "4e", 0.2502, 0.5965, 0.5288], ["O", "4e", 0.4483, 0.1925, 0.7068]], "relaxed_in": "r²SCAN+U (U = 1 eV on V)", "starting_structure": "a calculated one from the Materials Project"}, "ground_state": {"method": "r²SCAN+U", "program": "our DFT code", "energy_above_hull_meV_per_atom": 0, "magnetic_order_without_4f_moments": "antiferromagnetic"}, "notes_on_the_results": {"notes": ["In the calculated order, spins are parallel out to 3.81 Å, and opposed in all of the V1–V1 pairs at 3.91 Å and in all of the V2–V2 pairs at 3.91 Å. An element's sites are numbered as they come in the structure. The real crystal's pattern can be another.", "It is an altermagnet, of d-wave type. No translation or inversion takes one spin's atoms to the other's, but a twofold screw rotation does. So the two spins' bands are split, with a sign that changes across two surfaces through Γ. Of the orders that were searched, the best that isn't an altermagnet lies 5.2 meV per V higher. That compares the best order of each sort on the structure and k-points of the search's rougher runs, and so leaves out what each gains by relaxing. An order that alternates from cell to cell is no altermagnet. For each of the 7 distinct ways to double the cell, the one that is most like this order was also run, with no atom moved from this order's own relaxed structure. The lowest of those, which alternates across the (100) planes, lies 9.7 meV per V higher. The energy that is given for the best other order counts the lowest of the doubled cells too.", "The splittings leave out spin–orbit coupling, and are between each band and the same band of the other spin at its k-point. A mean splitting is over a k-mesh with points where symmetry allows no splitting, which in our tests made it typically 5% too low, and can hide most of a small one. The largest splitting found in the top 1 eV of the filled states is 0.066 eV, between −0.19 and −0.12 eV from the valence top, at a point near k = (0.13, 0.25, 0.3). Bands are paired in order of energy, which understates a splitting where they cross. Here k is in the reciprocal axes of the conventional cell.", "Its class and wave type belong to the distorted crystal, and can be others in space group Pnma, with which the relaxation began.", "The remaining notes are on the crystal's structure and ground state.", "The crystal's structure is within 0.1 Å of space group Pnma.", "The crystal's relaxation began in space group Pnma with 20 atoms in the primitive cell, and didn't keep that symmetry."]}, "run_times": {"this_property": ["Our DFT code, r²SCAN+U single point, 8 runs (spin-polarised): from 29 s (20 atoms, 96 k-points) to 2.8 min (40 atoms, 48 k-points) on 16 vCPUs (Intel Xeon), summing to 15 min."]}}